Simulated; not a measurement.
{"formula": "LaY2SnN", "space_group": "P4/mmm", "property": "relaxed structure and formation energy", "method": {"name": "r²SCAN", "program": "dft", "known_error": "On compounds other than oxides and halides in our tests, it missed measured formation enthalpies by 0.06 eV per atom and volumes by 1.6% on average. Its competing phases and elements may have used any of our builds. Put on one zero, their energies agreed within 0.13 meV per atom in nine of ten, but about one magnetic run in fifty ended in another state."}, "notes": ["A learned potential took the relaxation's first steps, and DFT finished it. No distortion of lower symmetry was looked for, except any that an order of spins or orbitals brings, so the crystal may be unstable against one.", "The values with spin–orbit coupling rest on a further run, with no atom moved. All the others leave it out.", "The hull is built from a list of measured and predicted phases of these elements, in the same method. Most of those were relaxed by a learned potential and then loosely by DFT, which in a few left the potential's cell as it was.", "In our tests the cohesive energies of 22 transition metals missed by 0.4 eV per atom on average, and a compound carries its elements' errors in proportion.", "The states at the Fermi level are averaged over about 0.1 eV.", "Our list of phases has no other structure of this formula, so none was compared."], "values": {"formation_energy_eV_per_atom": -1.139, "energy_above_hull_meV_per_atom": 107, "cohesive_energy_eV_per_atom": 5.18, "band_gap_eV": 0.0, "states_at_fermi_level_per_eV_per_atom": 0.65, "unenhanced_sommerfeld_coefficient_mJ_per_K2_per_mol_of_atoms": 1.53, "density_g_per_cm3": 6.29, "volume_Å3_per_atom": 23.71, "magnetic_order": "none", "formation_energy_with_spin_orbit_eV_per_atom": -1.14, "band_gap_with_spin_orbit_eV": 0.0, "states_at_fermi_level_with_spin_orbit_per_eV_per_atom": 0.65, "dimensions_of_bonding": 3, "is_polar": false, "nearest_neighbours_Å": {"Y–N": 2.42, "La–N": 2.53, "La–Sn": 3.42}, "neighbours": {"La": "2 N at 2.53 Å (180° apart), 4 Sn at 3.42 Å and 8 Y at 3.50 Å", "Y": "2 N at 2.42 Å (180° apart), 4 Y at 3.42 Å, 4 La at 3.50 Å and 4 Sn at 3.50 Å", "Sn": "4 La at 3.42 Å and 8 Y at 3.50 Å [cuboctahedron]", "N": "4 Y at 2.42 Å and 2 La at 2.53 Å [NY₄La₂ octahedron]"}, "lowest_mixture_of_other_formulas": [{"formula": "LaYSn", "space_group": "I4/mmm", "share_of_atoms": 0.6, "formation_energy_eV_per_atom": -0.771, "structure_is_from": "Alexandria"}, {"formula": "YN", "space_group": "Fm-3m", "share_of_atoms": 0.4, "formation_energy_eV_per_atom": -1.959, "structure_is_from": "the Materials Project"}], "energy_above_that_mixture_meV_per_atom": 107}, "structure": {"cell": {"a": 4.838, "c": 5.067}, "sites": [["La", "1a", 0, 0, 0], ["Y", "2e", 0, 0.5, 0.5], ["Sn", "1c", 0.5, 0.5, 0], ["N", "1b", 0, 0, 0.5]], "relaxed_in": "r²SCAN", "before_relaxation": {"source": "a calculated one from the Alexandria database", "space_group": "P4/mmm", "cell": {"a": 4.854, "c": 5.067}, "sites": [["La", "1a", 0, 0, 0], ["Y", "2e", 0, 0.5, 0.5], ["Sn", "1c", 0.5, 0.5, 0], ["N", "1b", 0, 0, 0.5]]}}, "notes_on_the_results": {"notes": ["The formation energy is relative to double hcp La, hcp Y (ferromagnetic in r²SCAN, unlike the real metal; the moments lower that metal by about 40 meV per Y atom), grey Sn and N₂ molecules.", "Weak moments appear on a coarse mesh of k-points, but not on the finest."]}, "run_times": {"relaxation_and_ground_state": ["The learned potential PET-MAD, first guess at the structure, which DFT may not use (5 atoms): 11 s on 4 vCPUs (AMD EPYC).", "r²SCAN single point, 11 runs: from 5 s (5 atoms, 250 k-points, light settings) to 20 s (10 atoms, 128 k-points, spin-polarised, light settings) on 4 vCPUs (AMD EPYC), summing to 2.0 min.", "r²SCAN relaxation, 2 runs (5 atoms, 320 k-points, spin-polarised): 19 s (4 steps) and 21 s (6 steps) on 4 vCPUs (AMD EPYC).", "r²SCAN single point with band energies (5 atoms, 360 k-points, bands at 193 k-points): 12 s on 4 vCPUs (AMD EPYC).", "r²SCAN single point with density of states (5 atoms, 216 k-points, 1,728-point k-mesh for the density of states): 11 s on 4 vCPUs (AMD EPYC).", "r²SCAN+SOC single point with density of states (5 atoms, 216 k-points, 1,728-point k-mesh for the density of states): 13 s on 16 vCPUs (AMD EPYC).", "Together these used 17 vCPU-minutes."]}}